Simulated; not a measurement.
{"formula": "Mg14CoFeO16", "space_group": "Pmmm", "property": "Bader charges", "method": {"name": "r²SCAN+U (U = 2.3 eV on Co and 2.5 eV on Fe), with Bader's analysis of the density", "program": "our DFT code", "known_error": "In our tests on over 100 crystals, our DFT code's and VASP's mean charges of an element differed by 0.01 e in the median, and by about 0.3 e at most, in perchlorates, where our DFT code's match a calculation with all the electrons."}, "notes": ["Sites are numbered by element in the order of the structure's list, and are given only where an element's atoms differ by 0.05 e or more.", "A Bader charge is not an oxidation state: in a salt it's usually smaller, and in an alloy it also counts how the atoms share the space.", "Our own script averages the atoms' charges, and gives any maximum of the density on a bond between two like atoms of a non-metal or metalloid to those atoms.", "The remaining notes are on the crystal's structure and ground state.", "In our tests on oxides, the gap in r²SCAN with a U missed measured ones by 0.5 eV on average, and was about as often too wide as too narrow.", "r²SCAN+U can choose the wrong magnetic order, or give one to a crystal that really has none."], "caution": "The crystal's structure or ground state is in some doubt; see the notes after the results.", "values": {"mean_charges_e": {"Mg": 1.74, "Co": 1.31, "Fe": 1.39, "O": -1.7}, "charges_of_unlike_sites_e": {"O1": -1.74, "O2": -1.61, "O3": -1.74, "O4": -1.62, "O5": -1.74, "O6": -1.62, "O7": -1.68, "O8": -1.69, "O9": -1.74}, "mean_basin_volumes_Å3": {"Mg": 4.5, "Co": 8.7, "Fe": 8.9, "O": 13.7}}, "structure": {"cell": {"a": 4.204, "b": 8.45, "c": 8.452}, "sites": [["Mg", "1a", 0, 0, 0], ["Mg", "1e", 0, 0.5, 0], ["Mg", "2o", 0.5, 0.2495, 0], ["Mg", "2p", 0.5, 0.2472, 0.5], ["Mg", "2s", 0.5, 0, 0.2499], ["Mg", "2t", 0.5, 0.5, 0.2476], ["Mg", "4u", 0, 0.2499, 0.2502], ["Co", "1c", 0, 0, 0.5], ["Fe", "1g", 0, 0.5, 0.5], ["O", "1b", 0.5, 0, 0], ["O", "1d", 0.5, 0, 0.5], ["O", "1f", 0.5, 0.5, 0], ["O", "1h", 0.5, 0.5, 0.5], ["O", "2m", 0, 0.2496, 0], ["O", "2n", 0, 0.2467, 0.5], ["O", "2q", 0, 0, 0.2459], ["O", "2r", 0, 0.5, 0.244], ["O", "4v", 0.5, 0.2502, 0.2511]], "relaxed_in": "r²SCAN+U (U = 2.3 eV on Co and 2.5 eV on Fe)", "starting_structure": "a calculated one from the Materials Project"}, "ground_state": {"method": "r²SCAN+U", "program": "our DFT code", "energy_above_hull_meV_per_atom": 10, "magnetic_order": "antiferromagnetic"}, "notes_on_the_results": {"notes": ["The remaining notes are on the crystal's structure and ground state.", "The lowest calculated mixture of competing phases rests on the fitted energy of Co, with which that metal's compounds are usually off by 0.1 eV for each of its atoms, and seldom by over 0.3. Alloys and other metal-rich compounds of Co are left out in r²SCAN+U, and one of them might lower the mixture."]}, "run_times": {"this_property": ["Our DFT code, r²SCAN+U single point with Bader charges (64 atoms, 90 k-points, spin-polarised): 4.8 min on 16 vCPUs (AMD EPYC)."]}}